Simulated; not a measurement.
{"layers_of": "N", "formula": "N", "series": "Only the coverage changes.", "face": "Al₃Ti(110)", "about": "Part of a network of reactions for the thermal atomic layer deposition of Al3Ti on itself. The slab was cut from the crystal at rev-vdW-DF2's lattice (a = 3.833, c = 8.610 Å), and is 8.1 Å thick, with its lowest 57% of atoms held and Al outermost. In rev-vdW-DF2 it had the lowest surface energy of 23 endings of 9 low-index faces that aren't polar, each in its smallest cell, at chemical potentials midway between those of the film's equilibria with its two neighbouring solids. In rev-vdW-DF2's tests of this slab with Cl, CO and an adatom, a finer k-mesh than the energies' moved an energy of adsorption by up to 0.03 eV (1.9%), a wider cell (where the site was the same) by 0.007 eV (0.5%), and more held layers by 0.07 eV (4.5%), where the percentages are of those energies' mean size.", "method": "Plane-wave PAW DFT in our DFT code. rev-vdW-DF2 made the structures and vibrations, from starts that learned potentials proposed, and r²SCAN+rVV10, optB88-vdW and RPBE are single points on those structures. optB88-vdW is close kin to rev-vdW-DF2, so their agreement shows little. RPBE has no dispersion, so it binds large fragments too weakly, to the slab and to each other. A star marks what is adsorbed. Energies are electronic, with no zero-point energy unless they say so. PET-MAD ran with D3 dispersion. The slab is Al66Ti18, with its lowest 48 atoms held, in a cell of 1.40 nm² by 22.5 Å, with a dipole correction. Its k-mesh is 2×2 shifted for structures and 3×3 shifted for energies, which are extrapolated from a Gaussian smearing of 0.2 eV. Each energy had a search for lower electronic states. rev-vdW-DF2's also tested for a magnet, and the other methods have spin only where it found one. Each layer is the lowest that was found with every copy whole and touching the slab, and with no atom of the slab over about 1.8 Å from its site. It has to repeat with the cell, so an order that doesn't fit is missed. Copies may not come within bonding distance, of about 1.25 single bonds, except by metal, Si or B atoms, or as bare P. Nothing here tests a layer against breaking up, or against a compound of the film.", "known_errors": ["Against 9 binding energies of H, O and small molecules on Ru, Rh and Ir, derived from measurements, the mean absolute error was 0.33 eV (29% of the mean size) in rev-vdW-DF2, 0.49 (43%) in r²SCAN+rVV10, 0.33 (29%) in optB88-vdW and 0.29 (25%) in RPBE. In rev-vdW-DF2, all of them were too strong. RPBE's error is mostly that of NH₃ and two alkanes, which it binds too weakly or not at all. In rev-vdW-DF2, 7 differences between them of over 0.2 eV (0.61 on average) were 25% off, and 100% had the right sign. So rev-vdW-DF2 missed our pass mark (0.2 eV and 25%, with differences under 50% off and 85% right in sign). Trends between faces are barely tested. No measured case had a halogen, a precursor or a large ligand, or was on Mo or a compound.", "Against the 7 densest layers seen in vacuum on Ru and Rh, the mean absolute error was 0.10 of a layer (17% of the mean size) in rev-vdW-DF2, 0.14 (23%) in r²SCAN+rVV10, 0.10 (17%) in optB88-vdW and 0.08 (14%) in RPBE. Ours end where one more molecule binds by under 30 kT, partly at assumed temperatures, and Cl's and Br's were 56% and 31% too dense in rev-vdW-DF2, though slow sticking may limit the measured ones. Against 2 measured falls of binding with coverage on Ru, the mean absolute error was 0.18 eV (41% of the mean size) in rev-vdW-DF2, 0.15 (34%) in r²SCAN+rVV10, 0.18 (40%) in optB88-vdW and 0.07 (16%) in RPBE. So rev-vdW-DF2 met our pass mark (20% in the layers, and 0.2 eV and 50% in the falls). No measured case was of a large ligand, or on Mo or a compound.", "For 42 random fragments and faces, a search twice as long from another seed differed by 0.010 eV a copy on average over 216 counts (4% of their mean change with coverage), and 0.24 at worst, where no atom of the slab had moved by over 0.8 Å. Where one had, it was 0.037 eV a copy on average over 69 counts (11% of their mean change with coverage), and 0.23 at worst.", "In 54 random cases with no spin in the narrower cells, VASP's r²SCAN+rVV10 gave the changes in a copy's mean energy with coverage within 0.011 eV of this program's on average (2.4% of their mean size), and 0.05 eV at worst."], "search": "At each count the learned potential PET-MAD began 64 to 112 relaxations, of ordered and random arrangements and of changes to the lowest. Another learned potential also ranked the lowest, with short anneals. DFT relaxed up to 4 of each count, and a lower one may exist.", "reaction": "½ N2(g) → N*", "how_to_read": "A further copy's energy is the mean for those added since the row before. Structures have z from the clean slab's highest atom. Only the last listed copy vibrates, with everything else still, and it needn't be a typical one.", "clean_face_in_rev-vdW-DF2": {"sides_Å": [[10.84, 0.0], [-2.71, 12.91]], "repeats_of_its_smallest_cell": 6, "work_function_eV": 4.3, "highest_atoms_Å": "Ti 2.71 0.00 -1.28; Ti 8.13 0.00 -1.28; Ti 5.42 4.30 -1.28; Ti 0.00 4.30 -1.28; Ti 2.71 8.61 -1.28; Ti 8.13 8.61 -1.28; Al 5.42 0.00 -1.10; Al 0.00 0.00 -1.10; Al 8.13 4.30 -1.10; Al 2.71 4.30 -1.10; Al 5.42 8.61 -1.10; Al 0.00 8.61 -1.10; Al 4.06 2.15 0.00; Al 9.49 2.15 0.00; Al 6.78 6.46 0.00; Al 1.36 6.46 0.00; Al 4.07 10.76 0.00; Al -1.36 10.76 0.00; Al 6.78 2.15 0.00; Al 1.35 2.15 0.00; Al -1.36 6.46 0.00; Al 4.07 6.46 0.00; Al 6.78 10.76 0.00; Al 1.36 10.76 0.00"}, "layers": [{"copies": 1, "per_nm²": 0.7, "each_further_copy_eV": {"rev-vdW-DF2": -1.36, "r²SCAN+rVV10": -1.39, "optB88-vdW": -1.47, "RPBE": -0.84, "range": "0.63 eV, 50% of their mean size (0.11 eV without RPBE)", "signs": "agree"}, "in_rev-vdW-DF2": {"copies_by_their_bonds": {"N to 2 Al and 1 Ti": 1}, "bonds_to_the_slab_Å": {"N–Al": "1.84 to 1.85", "N–Ti": "1.89"}, "mean_bader_charge_e": -2.0, "work_function_eV": 4.26, "largest_move_of_a_slab_atom_Å": 0.28, "the_last_copy's_wavenumbers_cm-1": "428 534 582", "structure_Å": "N 8.13 9.93 0.42"}}, {"copies": 3, "per_nm²": 2.1, "each_further_copy_eV": {"rev-vdW-DF2": -1.42, "r²SCAN+rVV10": -1.49, "optB88-vdW": -1.54, "RPBE": -0.88, "range": "0.66 eV, 50% of their mean size (0.12 eV without RPBE)", "signs": "agree"}, "mean_of_all_copies_eV": {"rev-vdW-DF2": -1.4, "r²SCAN+rVV10": -1.45, "optB88-vdW": -1.51, "RPBE": -0.86}, "in_rev-vdW-DF2": {"copies_by_their_bonds": {"N to 2 Al and 1 Ti": 2, "N to 3 Al and 1 Ti": 1}, "bonds_to_the_slab_Å": {"N–Al": "1.83 to 1.96", "N–Ti": "1.91 to 1.99"}, "to_the_nearest_other_copy_Å": "3.16 to 6.06", "work_function_eV": 4.24, "largest_move_of_a_slab_atom_Å": 0.56, "the_last_copy_is_bonded": "N to 3 Al and 1 Ti", "the_last_copy's_wavenumbers_cm-1": "442 470 557", "structure_Å": "N 2.75 10.07 0.42; N 8.13 7.27 0.43; N 3.94 12.97 0.03"}}, {"copies": 6, "per_nm²": 4.3, "each_further_copy_eV": {"rev-vdW-DF2": -1.2, "r²SCAN+rVV10": -1.26, "optB88-vdW": -1.36, "RPBE": -0.66, "range": "0.70 eV, 62% of their mean size (0.16 eV without RPBE)", "signs": "agree"}, "mean_of_all_copies_eV": {"rev-vdW-DF2": -1.3, "r²SCAN+rVV10": -1.36, "optB88-vdW": -1.44, "RPBE": -0.76}, "in_rev-vdW-DF2": {"copies_by_their_bonds": {"N to 2 Al and 1 Ti": 3, "N to 3 Al and 1 Ti": 2, "N to 3 Al": 1}, "bonds_to_the_slab_Å": {"N–Al": "1.78 to 2.01", "N–Ti": "1.89 to 2.00"}, "to_the_nearest_other_copy_Å": "2.96 to 2.98", "copies_under_a_slab_atom": 1, "work_function_eV": 4.28, "largest_move_of_a_slab_atom_Å": 0.72, "the_last_copy_is_bonded": "N to 2 Al and 1 Ti", "the_last_copy's_wavenumbers_cm-1": "430 507 643", "structure_Å": "N 2.71 10.14 0.60; N 6.90 12.93 0.03; N 3.94 12.91 0.03; N 0.09 2.89 0.43; N 8.00 2.69 0.90; N 2.72 7.16 0.62"}}, {"copies": 9, "per_nm²": 6.4, "mean_of_all_copies_eV": {"rev-vdW-DF2": -1.41, "r²SCAN+rVV10": -1.45, "optB88-vdW": -1.54, "RPBE": -0.79}, "in_rev-vdW-DF2": {"copies_by_their_bonds": {"N to 3 Al and 1 Ti": 8, "N to 4 Al and 1 Ti": 1}, "bonds_to_the_slab_Å": {"N–Al": "1.88 to 2.31", "N–Ti": "1.91 to 2.09"}, "to_the_nearest_other_copy_Å": "3.01 to 3.18", "copies_under_a_slab_atom": 5, "mean_bader_charge_e": -2.19, "work_function_eV": 4.44, "largest_move_of_a_slab_atom_Å": 0.9, "the_last_copy_is_bonded": "N to 3 Al and 1 Ti", "the_last_copy's_wavenumbers_cm-1": "408 445 582", "structure_Å": "N 9.70 7.28 -0.69; N -1.61 12.91 0.04; N 9.25 1.35 -0.83; N 3.83 1.40 -0.82; N 9.23 4.23 0.06; N 1.10 2.93 -0.83; N 3.79 12.87 0.03; N 3.75 4.36 0.03; N 6.51 2.90 -0.82"}}, {"copies": 12, "per_nm²": 8.6, "mean_of_all_copies_eV": {"rev-vdW-DF2": -1.5, "r²SCAN+rVV10": -1.54, "optB88-vdW": -1.65, "RPBE": -0.88}, "in_rev-vdW-DF2": {"copies_by_their_bonds": {"N to 3 Al and 1 Ti": 12}, "bonds_to_the_slab_Å": {"N–Al": "1.88 to 2.01", "N–Ti": "1.91 to 1.98"}, "to_the_nearest_other_copy_Å": "3.05 to 3.12", "copies_under_a_slab_atom": 10, "mean_bader_charge_e": -2.19, "work_function_eV": 4.41, "largest_move_of_a_slab_atom_Å": 0.98, "the_last_copy's_wavenumbers_cm-1": "388 458 610", "structure_Å": "N 9.26 7.25 -0.83; N -1.62 12.98 0.05; N 1.09 8.60 0.07; N 6.51 8.60 0.07; N 9.24 1.35 -0.80; N 3.82 1.35 -0.80; N 9.23 4.31 0.06; N 1.10 3.00 -0.81; N 3.84 7.25 -0.83; N 3.80 12.99 0.05; N 3.81 4.31 0.06; N 6.53 3.00 -0.81"}}, {"copies": 15, "per_nm²": 10.7, "mean_of_all_copies_eV": {"rev-vdW-DF2": -1.58, "r²SCAN+rVV10": -1.64, "optB88-vdW": -1.73, "RPBE": -0.95}, "in_rev-vdW-DF2": {"copies_by_their_bonds": {"N to 3 Al and 1 Ti": 15}, "bonds_to_the_slab_Å": {"N–Al": "1.88 to 2.02", "N–Ti": "1.91 to 1.98"}, "to_the_nearest_other_copy_Å": "2.79 to 3.21", "copies_under_a_slab_atom": 9, "mean_bader_charge_e": -2.17, "work_function_eV": 4.46, "largest_move_of_a_slab_atom_Å": 1.0, "the_last_copy's_wavenumbers_cm-1": "380 451 600", "structure_Å": "N 9.26 1.32 -0.79; N 3.84 4.29 0.05; N 3.87 12.94 0.10; N 3.86 1.38 -0.84; N 9.28 4.28 0.05; N 1.18 11.48 -0.85; N 3.86 7.20 -0.86; N 9.26 7.20 -0.86; N 1.13 2.96 -0.82; N 3.84 9.99 -0.82; N 6.57 8.59 0.20; N -1.57 12.93 0.06; N -1.54 10.01 -0.86; N 1.14 8.59 0.14; N 6.56 2.98 -0.79"}}, {"copies": 18, "per_nm²": 12.9, "mean_of_all_copies_eV": {"rev-vdW-DF2": -1.63, "r²SCAN+rVV10": -1.72, "optB88-vdW": -1.77, "RPBE": -1.0}, "in_rev-vdW-DF2": {"copies_by_their_bonds": {"N to 3 Al and 1 Ti": 18}, "bonds_to_the_slab_Å": {"N–Al": "1.80 to 2.08", "N–Ti": "1.87 to 2.09"}, "to_the_nearest_other_copy_Å": "2.68 to 3.02", "copies_under_a_slab_atom": 16, "work_function_eV": 4.16, "largest_move_of_a_slab_atom_Å": 1.5, "the_last_copy's_wavenumbers_cm-1": "335 538 678", "structure_Å": "N 1.18 2.89 -0.79; N 9.17 4.43 0.07; N 6.42 11.40 -0.80; N 6.74 2.98 -0.74; N -1.51 12.80 0.21; N 6.66 -0.10 0.13; N 1.12 5.68 -0.83; N 8.44 10.18 0.55; N 6.53 5.77 -0.90; N 3.95 1.38 -0.85; N 3.87 9.92 -0.86; N -1.57 7.33 -0.79; N 1.17 11.48 -0.82; N 6.44 8.46 0.10; N 3.87 4.24 0.12; N 3.83 7.10 -0.86; N 1.16 8.59 0.07; N 9.36 1.56 -0.66"}}, {"copies": 19, "per_nm²": 13.6, "mean_of_all_copies_eV": {"rev-vdW-DF2": -1.55, "r²SCAN+rVV10": -1.63, "optB88-vdW": -1.68, "RPBE": -0.94}, "in_rev-vdW-DF2": {"copies_by_their_bonds": {"N to 3 Al and 1 Ti": 16, "N to 4 Al and 1 Ti": 1, "N to 3 Al": 1, "N to 2 Al": 1}, "bonds_to_the_slab_Å": {"N–Al": "1.73 to 2.41", "N–Ti": "1.88 to 1.99"}, "to_the_nearest_other_copy_Å": "2.70 to 3.21", "copies_under_a_slab_atom": 15, "work_function_eV": 5.01, "largest_move_of_a_slab_atom_Å": 1.56, "the_last_copy_is_bonded": "N to 2 Al", "the_last_copy's_wavenumbers_cm-1": "169 570 807", "structure_Å": "N 1.22 8.63 0.16; N 1.06 11.54 -0.74; N 3.89 12.97 0.18; N 3.93 7.22 -0.75; N 6.65 11.45 -0.82; N 6.57 8.60 0.02; N 3.94 1.42 -0.84; N 0.98 5.79 -0.78; N -1.48 10.04 -0.81; N 6.65 5.72 -0.86; N 9.32 1.35 -0.82; N -1.46 12.92 0.11; N 6.64 2.91 -0.85; N 4.00 4.26 0.10; N 9.27 7.25 -0.89; N 1.15 2.99 -0.59; N 9.32 4.31 0.05; N 2.35 5.81 1.56; N 5.28 10.74 2.03"}}, {"copies": 21, "per_nm²": 15.0, "mean_of_all_copies_eV": {"rev-vdW-DF2": -1.55, "r²SCAN+rVV10": -1.66, "optB88-vdW": -1.69, "RPBE": -0.96}, "in_rev-vdW-DF2": {"copies_by_their_bonds": {"N to 3 Al and 1 Ti": 17, "N to 2 Al and 1 Ti": 2, "N to 2 Al": 1, "N to 4 Al and 1 Ti": 1}, "bonds_to_the_slab_Å": {"N–Al": "1.75 to 2.17", "N–Ti": "1.90 to 2.13"}, "to_the_nearest_other_copy_Å": "2.69 to 3.09", "copies_under_a_slab_atom": 18, "work_function_eV": 4.85, "largest_move_of_a_slab_atom_Å": 1.73, "the_last_copy_is_bonded": "N to 4 Al and 1 Ti", "the_last_copy's_wavenumbers_cm-1": "342 454 559", "structure_Å": "N 3.64 4.18 0.21; N 3.85 1.24 -0.72; N 0.87 -0.16 0.23; N 1.10 5.66 -0.82; N -0.05 11.24 1.61; N 9.25 4.30 0.01; N 9.37 1.49 -0.89; N 1.22 11.40 -0.78; N 6.57 -0.01 0.04; N 6.63 2.84 -0.76; N 4.12 7.31 -0.78; N 6.48 5.60 -0.86; N 6.29 11.61 -0.90; N -1.51 9.94 -0.76; N 1.20 8.49 0.13; N 9.30 7.15 -0.86; N 5.14 10.53 1.97; N 3.86 10.08 -0.88; N 6.58 8.53 0.12; N 5.33 5.72 1.62; N 1.32 2.82 -0.75"}}], "denser_layers": "With 23 copies DFT's relaxations left no such layer: one of the slab's atoms left its site (7 starts). So the last row is where the search ended, and a real layer may saturate before or after it.", "unevenness": "In rev-vdW-DF2 these counts lie above patches of a thinner and a denser layer: 3 (0.69 eV a cell), 6 (1.96 eV a cell), 9 (1.97 eV a cell), 12 (1.53 eV a cell), 15 (0.64 eV a cell), 19 (1.03 eV a cell). Either the copies gather into islands, or the denser layer rebuilds the face, or the cell or the search missed a lower arrangement.", "whether_the_methods_agree_on_further_copies": {"margin_eV": 0.05, "on_each_member's_sign": {"agree": 3, "disagree": 0}, "on_each_pair's_order": {"agree": 2, "disagree": 0, "too_close_to_tell": 1}}, "doubts": ["Some of these results are doubtful; see the notes after them."], "notes_on_the_results": {"doubts": ["With 9, 12, 15, 18, 19, 21 in the cell, atoms of the slab move by up to 1.7 Å, which the listed structures don't show. So those energies include a lifting of atoms or a rebuilding of the face, which wasn't searched for itself. They can lie several eV a cell above the lowest, so no further copy's energy is listed between such a row and the next."]}, "run_times": ["a search for a fragment's layers with the learned potential PET-MAD (108 atoms): 5,026 s on 16 vCPUs (AMD EPYC).", "anneals by molecular dynamics, and relaxations with a learned potential, and not DFT, 10 runs (85 to 107 atoms): 85 to 147 s each on one shared H100.", "relaxations with a learned potential, and not DFT, 10 runs (85 to 107 atoms): 1 to 3 s each on one shared H100.", "rev-vdW-DF2 relaxation of a slab in our DFT code, 43 runs (84 to 107 atoms): 22 to 675 s each on 16 vCPUs (AMD EPYC).", "rev-vdW-DF2 single point on a slab in our DFT code, with a search for lower electronic states, 11 runs (84 to 105 atoms): 23 to 285 s each on 16 vCPUs (AMD EPYC).", "r²SCAN+rVV10 single point on a slab in our DFT code, with a search for lower electronic states, 10 runs (84 to 105 atoms): 110 to 164 s each on 16 vCPUs (AMD EPYC).", "optB88-vdW single point on a slab in our DFT code, with a search for lower electronic states, 10 runs (84 to 105 atoms): 38 to 78 s each on 16 vCPUs (AMD EPYC, Intel Xeon).", "RPBE single point on a slab in our DFT code, with a search for lower electronic states, 10 runs (84 to 105 atoms): 31 to 56 s each on 16 vCPUs (AMD EPYC).", "rev-vdW-DF2 force constants of an adsorbate by finite differences in our DFT code, 9 runs (85 to 105 atoms): 84 to 108 s each on 16 vCPUs (AMD EPYC)."]}